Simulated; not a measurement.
{"formula": "C14H22O4", "space_group": "P2_1", "property": "band gap", "method": {"name": "HSE06, without phonons or spin–orbit coupling, but for the values that name the coupling", "program": "dft", "known_error": "In our tests on crystals of molecules or rare-gas atoms, HSE06's gap was 2 to 4.6 eV narrower than our G₀W₀'s and 3.8 narrower than one measured band gap, though 0.3 above one edge of absorption."}, "notes": ["Coordinates of k are in the reciprocal axes of the conventional cell."], "values": {"band_gap_eV": 7.25, "gap_type": "indirect, but nearly direct", "valence_top_at": "zone-boundary point k = (0.5, 0, −0.5)", "conduction_bottom_at": "zone-boundary point k = (0, 0, 0.5)", "least_direct_gap_eV": 7.28, "least_direct_gap_at": "zone-boundary point k = (0, 0, 0.5)", "band_gap_with_spin_orbit_eV": 7.25}, "structure": {"cell": {"a": 6.487, "b": 9.324, "c": 10.296, "beta": 104.95}, "sites": [["C", "2a", 0.0693, 0, 0.0113], ["C", "2a", 0.1115, 0.0421, 0.1591], ["C", "2a", 0.0851, 0.4854, 0.7982], ["C", "2a", 0.1709, 0.7305, 0.7038], ["C", "2a", 0.1958, 0.0684, 0.7041], ["C", "2a", 0.2056, 0.3977, 0.9212], ["C", "2a", 0.253, 0.5941, 0.78], ["C", "2a", 0.2605, 0.9637, 0.6085], ["C", "2a", 0.3372, 0.2124, 0.5672], ["C", "2a", 0.3278, 0.6857, 0.2864], ["C", "2a", 0.3488, 0.8235, 0.6759], ["C", "2a", 0.3533, 0.5565, 0.3796], ["C", "2a", 0.3803, 0.6181, 0.9245], ["C", "2a", 0.4083, 0.057, 0.5473], ["H", "2a", -0.0121, 0.0865, 0.9456], ["H", "2a", 0.0374, 0.4165, 0.7102], ["H", "2a", 0.0445, 0.0437, 0.726], ["H", "2a", 0.0602, 0.7027, 0.6074], ["H", "2a", 0.1342, 0.1577, 0.1721], ["H", "2a", 0.0804, 0.7925, 0.7608], ["H", "2a", 0.118, 0.9395, 0.5272], ["H", "2a", 0.2123, 0.9685, -0.0186], ["H", "2a", 0.1716, 0.7367, 0.2673], ["H", "2a", 0.2554, -0.0114, 0.2174], ["H", "2a", 0.2623, 0.2924, 0.9], ["H", "2a", 0.258, 0.5714, 0.4521], ["H", "2a", 0.2722, 0.2753, 0.4766], ["H", "2a", 0.3197, 0.0741, 0.7995], ["H", "2a", 0.3005, 0.6975, 0.9741], ["H", "2a", 0.3019, 0.4572, 0.3246], ["H", "2a", 0.3598, 0.6577, 0.1902], ["H", "2a", 0.3563, 0.5374, 0.7276], ["H", "2a", 0.3856, 0.0309, 0.4415], ["H", "2a", 0.4288, 0.7639, 0.6113], ["H", "2a", 0.4689, 0.8465, 0.77], ["H", "2a", 0.456, 0.1533, 0.0659], ["O", "2a", 0.0668, 0.376, 1.0038], ["O", "2a", 0.1734, 0.203, 0.6353], ["O", "2a", 0.3883, 0.4806, 0.9879], ["O", "2a", 0.4823, 0.7874, 0.3575]], "relaxed_in": "r²SCAN+rVV10", "starting_structure": "a measured one from the Crystallography Open Database"}, "ground_state": {"method": "r²SCAN+rVV10", "program": "dft", "energy_above_hull_meV_per_atom": 163, "band_gap_eV": 5.97, "magnetic_order": "none"}, "notes_on_the_results": {"notes": ["Spin–orbit coupling doesn't change the gap in r²SCAN on this structure, and so is taken not to change HSE06's.", "The remaining notes are on the crystal's structure and ground state.", "Its volume ends 7% smaller than in the measured structure from which it began. The calculation leaves out thermal and zero-point expansion."]}, "run_times": {"this_property": ["HSE06 single point with band energies (80 atoms, 12 k-points, bands at 7 k-points): 54 s on 16 vCPUs (Intel Xeon).", "r²SCAN single point, 2 runs (80 atoms): 17 s (20 k-points) and 37 s (60 k-points) on 16 vCPUs (Intel Xeon).", "r²SCAN single point with band energies, 2 runs (80 atoms, 20 k-points): 32 s (bands at 31 k-points) and 87 s (bands at 70 k-points) on 16 vCPUs (Intel Xeon).", "r²SCAN+SOC single point with band energies (80 atoms, 20 k-points, with a search for the band edges over many further k-points): 1.9 min on 16 vCPUs (AMD EPYC).", "Together these used 91 vCPU-minutes.", "Of these, the runs added for a study of the band edges with spin–orbit coupling (methods run: r²SCAN, r²SCAN+SOC) used 76 vCPU-minutes.", "A calculation may also rest on runs that weren't added for it."]}}